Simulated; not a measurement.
{"formula": "BaAuSb", "space_group": "P6_3/mmc", "property": "plasma frequency and Fermi velocity", "method": {"name": "r²SCAN+rVV10", "program": "The DFT code and BoltzTraP2 26.3.1", "known_error": "In our tests on 28 metals, its plasma frequencies missed the measured ones by 13% in the median and were mostly too high, most of all in the magnets Fe and FeSn, at 1.7 and 2.6 times the measured."}, "caution": "Some of these results are doubtful; see the notes after them.", "structure": {"cell": {"a": 4.779, "c": 9.303}, "sites": [["Ba", "2a", 0, 0, 0], ["Au", "2c", "1/3", "2/3", 0.25], ["Sb", "2d", "1/3", "2/3", 0.75]], "relaxed_in": "r²SCAN+rVV10", "starting_structure": "a measured one from the Crystallography Open Database"}, "values": {"plasma_frequency_eV": null, "rms_fermi_velocity_1e5_m_per_s": null, "resistivity_times_mean_free_path_1e-16_ohm_m2": null}, "ground_state": {"method": "r²SCAN+rVV10", "program": "dft", "energy_above_hull_meV_per_atom": 0, "magnetic_order": "none"}, "notes_on_the_results": {"notes": ["BoltzTraP2 interpolated the bands from 1540 irreducible k-points. The sums over the Fermi surface are at 300 K, without spin–orbit coupling. The plasma frequency is Drude's, unscreened. All electrons are taken to have one mean free path λ, which isn't calculated. Correlations that make electrons heavier are left out. The figures below failed a check, so they are only a guide, and aren't given as values.", "The plasma frequency is 1.24 eV in the ab plane and 0.35 along c, with a root mean square of 1.04. The root-mean-square velocity is 7.19 × 10⁵ m/s.", "The resistivity times λ is 266 × 10⁻¹⁶ Ω m² in the ab plane and 1800 along c, with a harmonic mean of 371. A product of over 999 isn't given as a value, since it is only rough, and the k-mesh's noise can make it far too low.", "These figures aren't settled: between the two densest k-meshes that were used, the lowest, the middle and the highest plasma frequency differ by 0.04, 0.23 and 0.23 eV, and their root mean square by 18%.", "A check of the slopes at some points suggests that the interpolation makes the plasma frequency about 4% too low.", "The remaining notes are on the crystal's structure and ground state.", "Learned potentials relaxed some other structures of this formula and put them higher, and DFT didn't calculate them, so one may still be lower."]}, "run_times": {"this_property": ["r²SCAN+rVV10 single point with band energies, 2 runs (6 atoms, 320 k-points): 9 s (bands at 42 k-points) and 14 s (bands at 96 k-points) on 4 vCPUs (AMD EPYC).", "r²SCAN+rVV10 single point with band energies, 7 runs (6 atoms, 320 k-points): from 6 s (bands at 240 k-points) to 54 s (bands at 1,540 k-points) on 16 vCPUs, summing to 1.8 min.", "BoltzTraP2, band interpolation and Boltzmann transport, 5 runs (6 atoms, 6 bands): from 5 s (240 irreducible k-points) to 22 s (1,540 irreducible k-points) on 4 vCPUs (Intel Xeon), summing to 46 s.", "Together these used 33 vCPU-minutes."]}}